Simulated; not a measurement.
{"formula": "NpBrClF", "space_group": "R3m", "property": "electric field gradients and quadrupole couplings", "method": {"name": "r²SCAN+rVV10", "program": "dft", "known_error": "In our tests on 74 crystals, none a known magnet or with a U, 83 quadrupole couplings lay typically 10% from the measured ones, but small ones can be far off, and in four salts with nearly degenerate d orbitals Fe's Mössbauer splittings were mostly 1.6 to 3 times too large."}, "notes": ["The gradients are for atoms at rest. Vzz is the tensor's principal value of largest size. A coupling is the size of eQVzz/h, for the isotope's tabulated quadrupole moment Q (Stone, IAEA, INDC(NDS)-0833, 2021).", "Spin–orbit coupling is left out, which can move the gradients at and beside Np. In our tests it moved some heavy elements' by next to nothing, and Bi's in Bi₂Se₃ by over half.", "The gradients are those of the magnetic state, whose order, uneven filling of the orbitals or slight distortion can give a site a gradient or an asymmetry that the structure's symmetry forbids. Where it makes a site's atoms differ, the largest is given. An NQR line leaves out the hyperfine field of that order, which would split it.", "The remaining notes are on the crystal's structure and ground state.", "A partly filled 5f shell has several states in r²SCAN, and a calculation can end in one that is up to 0.1 eV per atom above the lowest, with another gap and another ranking of the magnetic orders.", "The ground state's moments on neptunium are the spins alone, without the orbital moments that spin–orbit coupling brings. The real moments on neptunium, and their order, may be quite different, or they may vanish.", "r²SCAN puts the filled 5f levels of neptunium too high and the empty ones too low, so the real gap may be much wider than r²SCAN's, as it was by 1.5 to 2 eV in our tests of three dioxides.", "With spin–orbit coupling a gap in r²SCAN+rVV10 is usually too narrow, so it needn't be nearer the real one than the gap without.", "r²SCAN+rVV10 can choose the wrong magnetic order, or give one to a crystal that really has none."], "caution": "The crystal's structure or ground state is in some doubt; see the notes after the results.", "structure": {"cell": {"a": 4.126, "c": 19.955}, "sites": [["Np", "3a", 0, 0, 0], ["Br", "3a", 0, 0, 0.4326], ["Cl", "3a", 0, 0, 0.2473], ["F", "3a", 0, 0, 0.668]], "relaxed_in": "r²SCAN+rVV10", "starting_structure": "a calculated one from the Alexandria database"}, "values": {"sites": {"Np": {"Vzz_1e21_V_per_m2": null}, "Br": {"Vzz_1e21_V_per_m2": 0.52, "asymmetry": 0.0, "isotope": "79Br", "quadrupole_coupling_size_MHz": 3.91, "highest_NQR_line_MHz": 1.95}, "Cl": {"Vzz_1e21_V_per_m2": -0.028, "asymmetry": 0.0, "Vzz_axis": "along c", "isotope": "35Cl", "quadrupole_coupling_size_MHz": 0.055, "highest_NQR_line_MHz": 0.028}, "F": {"Vzz_1e21_V_per_m2": -5.47, "asymmetry": 0.0}}}, "ground_state": {"method": "r²SCAN+rVV10", "program": "dft", "energy_above_hull_meV_per_atom": 17, "magnetic_order": "ferromagnetic", "kind_of_order_is_decided_in_this_method": false}, "notes_on_the_results": {"notes": ["In 10²¹ V/m², Vzz comes out as +39.0 (asymmetry 0.00) at Np. That isn't given as a value, since the f shell may be partly filled, and this calculation can't be relied on for which of its orbitals are filled.", "By Löwdin's projections, Cl's p orbital along the axis of Vzz holds 1.80 electrons, and the two across it 1.80 each on average. These counts move charge from anions to cations, so they compare only between sites with like neighbours, and to about 0.03 electron. In our tests an imbalance of under 0.2 electron followed the gradient poorly.", "The remaining notes are on the crystal's structure and ground state.", "The magnetic order is undecided, since the lowest states are too close to rank with confidence."]}, "run_times": {"this_property": ["r²SCAN+rVV10 single point with electric field gradients (4 atoms, 500 k-points, spin-polarised): 77 s on 4 vCPUs (Intel Xeon).", "r²SCAN+rVV10 single point (4 atoms, 500 k-points, spin-polarised): 68 s on 4 vCPUs (Intel Xeon).", "Together these used 9.7 vCPU-minutes."]}}